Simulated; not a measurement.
{"material": "Co(0001) on MoB(112) (α-MoB structure)", "family": "metal films on ceramics with which they would react", "design": {"metal": "Co(0001)", "substrate": "MoB(112)"}, "interface": "Co(0001) on MoB(112) (α-MoB structure)", "metal_structure": "hcp", "model": "A clean film on a clean face, at 0 K. It is strained to a common cell with at least six of its atoms to a layer, and never to a smaller one or a multiple of that, even where the two lattices match, so it usually meets the face at many different sites. The work of adhesion is the work to part them, or twice the metal's surface energy if that is less. The contact angle follows from it by the Young–Dupré equation.", "method": "r²SCAN+rVV10 with PAW at 450 eV, in the DFT code. The learned potential PET-MAD searched for the face's reconstruction and the film's placing, and DFT relaxed the lowest that it found, with the ceramic's lower half held and the film's outer layers rigid. There is no dipole correction. Each material's crystal and surface energy, and an insulator's band edges, were calculated once beforehand, and aren't among this design's timed runs.", "check_against_measurements": {"summary": "This method failed its check. On 45 pairs that would react, changes in the work of adhesion were 1.3 J/m² from those of liquid drops, mostly read at second hand, where 0.45 was allowed and predicting none gives 0.94. Under half of the large changes had the right sign. The drops' works were divided by 0.78, for temperature. A real drop lies on the products of its reaction, while this film lies on the unreacted crystal. The angle was not scored, and the height and any barrier are unchecked.", "properties": {}}, "warnings": ["The pair was screened for reactions by a potential with no spin, which can miss this metal's."], "work_of_adhesion_J_per_m2": 4.4, "work_to_part_J_per_m2": 4.4, "work_to_part_before_sides_relax_J_per_m2": 4.88, "work_to_part_by_PET_MAD_J_per_m2": 4.95, "given_back_as_sides_relax_J_per_m2": {"film": 0.25, "ceramic": 0.23}, "contact_angle_degrees": 43, "metal_surface_energy_J_per_m2": 2.55, "ceramic_surface_energy_mean_of_both_faces_J_per_m2": 3.06, "first_layer_above_highest_ceramic_atom_angstrom": 1.66, "first_layer_to_nearest_ceramic_atom": {"Co–B": {"least_angstrom": 2.07, "mean_angstrom": 2.33, "film_atoms": 15, "film_atoms_near_the_least": 11, "near_means_within_angstrom": 0.35}, "Co–Mo": {"least_angstrom": 2.45, "mean_angstrom": 2.6, "film_atoms": 15, "film_atoms_near_the_least": 15, "near_means_within_angstrom": 0.35}}, "in_the_top_angstrom_of_a_cell_of_the_bare_face": "4 B and 4 Mo", "area_angstrom2": 77.0, "film_principal_strains": [0.0071, -0.0314], "angle_as_laid_between_film_shortest_in_plane_bond_and_face_shortest_repeat_degrees": 14.0, "k_mesh": [3, 3, 1], "crystals": ["MoB is indexed in I41/amd, with a = 3.111 Å, c = 16.931 Å, as DFT relaxed it. It started from the Crystallography Open Database's entry 9008953, which PET-MAD relaxed first."], "structure_relaxed_by_PET_MAD": {"cell_angstrom": [[0.0, 8.747, 0.0], [-8.8, 0.0, 0.0], [0.0, 0.0, 25.789]], "elements": ["B", "B", "B", "B", "Mo", "Mo", "Mo", "Mo", "Mo", "Mo", "Mo", "Mo", "B", "B", "B", "B", "B", "B", "B", "B", "Mo", "Mo", "Mo", "Mo", "Mo", "Mo", "Mo", "Mo", "B", "B", "B", "B", "B", "B", "B", "B", "Mo", "Mo", "Mo", "Mo", "Mo", "Mo", "Mo", "Mo", "B", "B", "B", "B", "B", "B", "B", "B", "Mo", "Mo", "Mo", "Mo", "Mo", "Mo", "Mo", "Mo", "B", "B", "B", "B", "Co", "Co", "Co", "Co", "Co", "Co", "Co", "Co", "Co", "Co", "Co", "Co", "Co", "Co", "Co", "Co", "Co", "Co", "Co", "Co", "Co", "Co", "Co", "Co", "Co", "Co", "Co", "Co", "Co", "Co", "Co", "Co", "Co", "Co", "Co", "Co", "Co", "Co", "Co", "Co", "Co", "Co", "Co", "Co", "Co", "Co", "Co", "Co", "Co", "Co", "Co", "Co", "Co", "Co", "Co", "Co", "Co", "Co", "Co", "Co"], "positions_angstrom": [[-1.114, 6.449, 5.5], [-5.514, 6.449, 5.5], [-4.388, 2.076, 5.5], [-8.788, 2.076, 5.5], [-2.19, 2.667, 5.799], [-6.59, 2.667, 5.799], [-3.31, 7.04, 5.798], [-7.711, 7.04, 5.798], [-1.107, 0.04, 6.126], [-5.507, 0.04, 6.126], [-4.393, 4.414, 6.125], [-8.794, 4.414, 6.125], [-2.172, 5.077, 5.868], [-6.572, 5.077, 5.868], [-3.328, 0.704, 5.869], [-7.728, 0.704, 5.869], [-3.306, 5.819, 7.602], [-7.706, 5.819, 7.602], [-2.195, 1.445, 7.602], [-6.595, 1.445, 7.602], [-4.374, 2.12, 7.812], [-8.774, 2.12, 7.812], [-1.127, 6.493, 7.812], [-5.528, 6.493, 7.812], [-3.3, 8.232, 8.207], [-7.7, 8.232, 8.207], [-2.2, 3.859, 8.207], [-6.6, 3.859, 8.207], [-4.4, 4.54, 8.384], [0.0, 4.54, 8.384], [-1.1, 0.167, 8.384], [-5.5, 0.167, 8.384], [-1.099, 5.267, 9.74], [-5.511, 5.27, 9.758], [-4.4, 0.894, 9.759], [0.012, 0.896, 9.739], [-2.196, 1.577, 9.904], [-6.582, 1.579, 9.923], [-3.319, 5.96, 9.904], [-7.702, 5.949, 9.921], [-1.104, 7.69, 10.381], [-5.524, 7.704, 10.376], [-4.4, 3.326, 10.373], [-8.776, 3.323, 10.388], [-2.194, 4.014, 10.512], [-6.599, 4.005, 10.532], [-3.31, 8.383, 10.53], [-7.702, 8.399, 10.533], [-3.286, 4.682, 11.9], [-7.714, 4.752, 12.049], [-2.195, 0.317, 11.946], [-6.595, 0.341, 12.097], [-4.392, 1.041, 12.08], [-8.81, 1.064, 12.015], [-1.139, 5.427, 12.035], [-5.509, 5.389, 12.083], [-3.322, 7.095, 12.381], [-7.711, 7.111, 12.378], [-2.157, 2.703, 12.351], [-6.598, 2.74, 12.403], [-4.306, 3.365, 12.749], [-8.78, 3.476, 12.81], [-1.128, 7.759, 12.772], [-5.465, 7.728, 12.746], [-10.537, 9.262, 14.026], [-12.299, 10.993, 14.352], [-14.547, 10.356, 14.398], [-16.878, 9.836, 14.367], [-11.721, 13.367, 13.963], [-14.079, 12.751, 14.344], [-16.371, 12.17, 14.506], [-9.857, 11.542, 14.457], [-10.98, 15.604, 14.441], [-13.486, 15.097, 14.348], [-15.761, 14.464, 14.325], [-9.263, 13.841, 14.388], [-12.892, 17.379, 14.348], [-15.248, 16.84, 14.4], [-17.561, 16.269, 14.475], [-9.508, 10.183, 16.312], [-11.286, 11.97, 16.317], [-13.624, 11.388, 16.345], [-15.953, 10.798, 16.377], [-10.679, 14.258, 16.317], [-13.014, 13.716, 16.28], [-15.371, 13.142, 16.381], [-17.745, 12.553, 16.411], [-10.139, 16.655, 16.37], [-12.433, 16.031, 16.345], [-14.808, 15.469, 16.332], [-17.145, 14.88, 16.349], [-11.853, 9.625, 16.283], [-14.188, 9.034, 16.373], [-16.575, 17.227, 16.376], [-10.512, 9.234, 18.286], [-12.272, 10.983, 18.286], [-14.619, 10.4, 18.286], [-16.966, 9.817, 18.286], [-11.685, 13.315, 18.286], [-14.032, 12.732, 18.286], [-16.379, 12.149, 18.286], [-9.925, 11.566, 18.286], [-11.099, 15.648, 18.286], [-13.445, 15.065, 18.286], [-15.792, 14.482, 18.286], [-9.339, 13.898, 18.286], [-12.859, 17.397, 18.286], [-15.206, 16.814, 18.286], [-17.552, 16.231, 18.286], [-9.534, 10.205, 20.289], [-11.294, 11.955, 20.289], [-13.641, 11.372, 20.289], [-15.988, 10.788, 20.289], [-10.708, 14.287, 20.289], [-13.054, 13.704, 20.289], [-15.401, 13.121, 20.289], [-17.748, 12.538, 20.289], [-10.121, 16.62, 20.289], [-12.468, 16.036, 20.289], [-14.814, 15.453, 20.289], [-17.161, 14.87, 20.289], [-11.881, 9.622, 20.289], [-14.228, 9.039, 20.289], [-16.574, 17.203, 20.289]]}, "structure_relaxed_by_DFT": {"cell_angstrom": [[0.0, 8.747, 0.0], [-8.8, 0.0, 0.0], [0.0, 0.0, 25.789]], "elements": ["B", "B", "B", "B", "Mo", "Mo", "Mo", "Mo", "Mo", "Mo", "Mo", "Mo", "B", "B", "B", "B", "B", "B", "B", "B", "Mo", "Mo", "Mo", "Mo", "Mo", "Mo", "Mo", "Mo", "B", "B", "B", "B", "B", "B", "B", "B", "Mo", "Mo", "Mo", "Mo", "Mo", "Mo", "Mo", "Mo", "B", "B", "B", "B", "B", "B", "B", "B", "Mo", "Mo", "Mo", "Mo", "Mo", "Mo", "Mo", "Mo", "B", "B", "B", "B", "Co", "Co", "Co", "Co", "Co", "Co", "Co", "Co", "Co", "Co", "Co", "Co", "Co", "Co", "Co", "Co", "Co", "Co", "Co", "Co", "Co", "Co", "Co", "Co", "Co", "Co", "Co", "Co", "Co", "Co", "Co", "Co", "Co", "Co", "Co", "Co", "Co", "Co", "Co", "Co", "Co", "Co", "Co", "Co", "Co", "Co", "Co", "Co", "Co", "Co", "Co", "Co", "Co", "Co", "Co", "Co", "Co", "Co", "Co", "Co"], "positions_angstrom": [[-1.114, 6.449, 5.5], [-5.514, 6.449, 5.5], [-4.388, 2.076, 5.5], [-8.788, 2.076, 5.5], [-2.19, 2.667, 5.799], [-6.59, 2.667, 5.799], [-3.31, 7.04, 5.798], [-7.711, 7.04, 5.798], [-1.107, 0.04, 6.126], [-5.507, 0.04, 6.126], [-4.393, 4.414, 6.125], [-8.794, 4.414, 6.125], [-2.172, 5.077, 5.868], [-6.572, 5.077, 5.868], [-3.328, 0.704, 5.869], [-7.728, 0.704, 5.869], [-3.306, 5.819, 7.602], [-7.706, 5.819, 7.602], [-2.195, 1.445, 7.602], [-6.595, 1.445, 7.602], [-4.374, 2.12, 7.812], [-8.774, 2.12, 7.812], [-1.127, 6.493, 7.812], [-5.528, 6.493, 7.812], [-3.3, 8.232, 8.207], [-7.7, 8.232, 8.207], [-2.2, 3.859, 8.207], [-6.6, 3.859, 8.207], [-4.4, 4.54, 8.384], [0.0, 4.54, 8.384], [-1.1, 0.167, 8.384], [-5.5, 0.167, 8.384], [-1.097, 5.265, 9.732], [-5.507, 5.266, 9.751], [-4.402, 0.89, 9.752], [0.013, 0.889, 9.729], [-2.194, 1.575, 9.887], [-6.586, 1.581, 9.908], [-3.312, 5.954, 9.894], [-7.7, 5.952, 9.906], [-1.101, 7.678, 10.34], [-5.518, 7.69, 10.363], [-4.399, 3.308, 10.356], [-8.783, 3.315, 10.358], [-2.199, 4.009, 10.496], [-6.607, 4.005, 10.524], [-3.301, 8.38, 10.517], [-7.691, 8.387, 10.516], [-3.282, 4.678, 11.895], [-7.716, 4.745, 12.083], [-2.195, 0.306, 11.902], [-6.596, 0.346, 12.138], [-4.402, 1.035, 12.044], [-8.817, 1.056, 11.973], [-1.112, 5.417, 11.99], [-5.491, 5.389, 12.044], [-3.319, 7.11, 12.366], [-7.72, 7.13, 12.367], [-2.165, 2.718, 12.325], [-6.603, 2.753, 12.386], [-4.331, 3.374, 12.73], [-8.793, 3.452, 12.774], [-1.13, 7.752, 12.721], [-5.477, 7.751, 12.75], [-10.674, 9.258, 13.993], [-12.354, 11.029, 14.468], [-14.627, 10.367, 14.525], [-16.981, 9.793, 14.455], [-11.798, 13.418, 13.993], [-14.115, 12.743, 14.463], [-16.425, 12.121, 14.606], [-9.928, 11.55, 14.538], [-11.094, 15.626, 14.58], [-13.556, 15.116, 14.468], [-15.849, 14.444, 14.415], [-9.37, 13.831, 14.501], [-12.929, 17.386, 14.488], [-15.291, 16.818, 14.525], [-17.65, 16.246, 14.551], [-9.551, 10.199, 16.417], [-11.312, 12.011, 16.401], [-13.65, 11.415, 16.467], [-15.987, 10.797, 16.491], [-10.717, 14.283, 16.447], [-13.032, 13.739, 16.381], [-15.39, 13.156, 16.471], [-17.748, 12.552, 16.544], [-10.15, 16.679, 16.487], [-12.484, 16.066, 16.465], [-14.838, 15.473, 16.456], [-17.173, 14.891, 16.455], [-11.868, 9.658, 16.393], [-14.222, 9.061, 16.486], [-16.58, 17.221, 16.498], [-10.557, 9.221, 18.522], [-12.317, 10.97, 18.522], [-14.664, 10.387, 18.522], [-17.01, 9.804, 18.522], [-11.73, 13.303, 18.522], [-14.077, 12.72, 18.522], [-16.424, 12.137, 18.522], [-9.97, 11.554, 18.522], [-11.143, 15.635, 18.522], [-13.49, 15.052, 18.522], [-15.837, 14.469, 18.522], [-9.383, 13.886, 18.522], [-12.904, 17.385, 18.522], [-15.25, 16.802, 18.522], [-17.597, 16.218, 18.522], [-9.579, 10.193, 20.526], [-11.339, 11.942, 20.526], [-13.686, 11.359, 20.526], [-16.032, 10.776, 20.526], [-10.752, 14.275, 20.526], [-13.099, 13.692, 20.526], [-15.446, 13.109, 20.526], [-17.792, 12.525, 20.526], [-10.166, 16.607, 20.526], [-12.512, 16.024, 20.526], [-14.859, 15.441, 20.526], [-17.206, 14.858, 20.526], [-11.926, 9.61, 20.526], [-14.272, 9.027, 20.526], [-16.619, 17.19, 20.526]]}, "notes_on_the_results": {"warnings": ["By PET-MAD's energies of known phases, these two would react, by 0.21 eV an atom. This is their contact before any new phase has grown."]}, "run_times": ["search of a film's placings with PET-MAD (124 atoms): 73 s on 16 vCPUs (Intel Xeon).", "r²SCAN+rVV10 relaxation of a slab (124 atoms): 931 s on 60 vCPUs (AMD EPYC).", "r²SCAN+rVV10 relaxation of a slab, 4 runs (60 to 64 atoms): 42 to 1,986 s each on 16 vCPUs (AMD EPYC, Intel Xeon)."]}